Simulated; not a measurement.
{"what": "the N 1s, In 3d and O 1s XPS lines at a defect", "defect": "a vacancy of O", "passivant": "2 N in place of 2 O beside it", "place": "0.6 Å into the amorphous In₂O₃ from interface 1, amorphous In₂O₃ under amorphous HfO₂", "stack": "amorphous HfO₂ on amorphous In₂O₃", "series": ["XPS lines: 2 N in place of 2 O beside it at the O vacancy of amorphous In₂O₃ in a stack of amorphous HfO₂ on amorphous In₂O₃, by its depth at interface 1, amorphous In₂O₃ under amorphous HfO₂"], "model": "The clean cell has 250 atoms and is 11.0 × 11.0 Å in the plane. It repeats 14 Å of amorphous In₂O₃ and 12 Å of amorphous HfO₂, with no vacuum. The periodic stack has 14 Å of amorphous In₂O₃ and 12 Å of amorphous HfO₂, with two abrupt interfaces and no hydrogen. Both glasses were melted and quenched together, with walls to keep their cations from mixing, on the learned potential NEP89, and then annealed on the learned potential PET-MAD, while a restraint kept the layers from polarising along the normal. This one was chosen from 8 that r²SCAN relaxed, by their energies, gaps, built-in fields and odd coordinations. r²SCAN aged it by keeping whichever of 420 local disturbances lowered it without ordering the glass further, and relaxed its atoms and its period at a fixed area. It is one model of many possible local structures.", "method": "XPS binding energies by ΔSCF in VASP 6.6.1, with plane waves to 420 eV and PAW potentials, in the screened hybrid HSE06, the meta-GGA r²SCAN and the GGA PBEsol, each self-consistent. A binding energy is the total energy with one core electron taken from one atom, less the ground state's, with the atoms held. The valence electrons relax about the hole. The hole is spherical and has no spin, and the other core electrons are frozen, so there are no multiplets, spin–orbit splittings, satellites or widths. The structures were relaxed beforehand in our DFT code's HSE06. The runs have the one k-point (¼, ¼, ¼). The electron leaves the cell, and the hole's periodic images are removed by this study's own solution of Komsa and Pasquarello's model, with the layers' calculated optical permittivities. That leaves a lone hole at its nearest interface, with the thick layer on each side going on for ever, and with any layer of under 8.5 Å between them as it is. No layer has free carriers. The defect has the lowest form that a search found near its site, from starts that were built by rule or proposed by learned potentials. It's named as it was built, and its bonds show what it became. Only a few of the added and near atoms have a hole. Most near ones were picked for a bond to an added atom or for the largest change of their potential in our DFT code, so they aren't typical. Each charge has the spin that a search for lower electronic states found in our DFT code, and keeps it with the hole. Of the charges that stayed at the defect, those given are up to three that HSE06 has lowest as the Fermi level crosses the upper half of the gap of amorphous In₂O₃, with the one at its top, and the neutral one of a bare O vacancy. None under −4 was tried, and those over +4 only for some impurities and added protons. The defect's own images are removed by that model too, with static permittivities, and its cell is lined up with the clean stack at the far atoms. The PAW files are Hf_sv_GW, In_d, N and O. VASP's warning from BRMIX comes once, as a charged cell's run starts from neutral atoms' densities, and is harmless there. Where mixing didn't settle, a run went on by direct minimisation, and any error from FEXCP is that first try's.", "known_errors": "Against measurements, this study's HSE06 values (r²SCAN's at metals) were off on average by 0.32 eV (28.4%) in 55 shifts of atoms at interfaces or defects (with the right sign in 50 of the 51 of 0.3 eV or more), 0.33 eV (12.1%) in 16 shifts between layers (with the right sign in 16 of the 16 of 0.3 eV or more) and 0.42 eV (42% of a typical shift of 1 eV) in 38 lines counted from another element's or from a metal's Fermi level. Our marks are 25% with nine right signs in ten for each of the first two groups, and 0.5 eV for the third. By those, the first misses. Without GeO₂'s values, whose miss led us to change Ge's PAW file, the first group was 0.29 eV (26.6%) off, and the first misses. 49 more measured values have no calculated one. A measured peak's assignment to a bonding is itself often inferred, and some were measured on another shell, as Ga's and Ge's 3d. Of the shifts in the first two groups, In's 2 were 0.20 eV (41%) off, too small; O's 12 were 0.50 eV (32.1%) off. As a test of the frozen core, HSE06's shifts between gas molecules were set against all-electron ΔSCF in PySCF: N 1s was, on average over 5 shifts, 0.07 eV (2%) off; In 3d was, in one shift, within 0.01 eV (1%); O 1s was, on average over 15 shifts, 0.02 eV (1%) off. In r²SCAN, a cell of twice the area moved six shifts in three clean stacks by up to 0.04 eV (4% of a shift of 1 eV), and a 4 × 4 mesh of k-points by up to 0.01. A shift between two layers includes this model's interface dipole. Its error can only be judged from the band offsets, which have the functional's own error too. Over this study's defects the size checks average 0.02, 0.03 and 0.07 eV at charges 0, ±1 and ±2 (about 9, 3 and 6% of the initial-state changes), though far-reaching forms have none. At ±3 and ±4, where few have one, the correction for the defect's images averages 0.4 eV (25%). No higher charge has one, so those are the least sure. ", "notes": ["With the defect in charge +6, In3 lies 1.6 Å from its own site in the clean stack; N252 lies 2.6 Å from the site of O220, on which it was put; 48 bonds beyond the defect's own atoms have formed or broken, so the changes include a rearrangement of the stack; the far atoms' levels scatter by up to 0.25 eV about the model of its charge (25% of a shift of 1 eV), so the correction and line-up that all its values share are less sure. ", "With the defect in charge +3, the defect has rebonded, and left the site at which it was built; N252 lies 1.4 Å from the site of O220, on which it was put; 61 bonds beyond the defect's own atoms have formed or broken, so the changes include a rearrangement of the stack; the far atoms' levels scatter by up to 0.25 eV about the model of its charge (25% of a shift of 1 eV), so the correction and line-up that all its values share are less sure.", "An unpaired electron splits the lines of the atoms that it lies on, and the values are of the mean.", "No value is given where it wasn't run, as r²SCAN's hole had drawn electrons into an empty level. That is so in HSE06 for N252 in charge +6, O217 in charge +6 and N252 in charge +3.", "No value is given where the hole pulls an empty level under the filled ones, and draws electrons into it, which sudden photoemission need not do. That is so in r²SCAN and PBEsol for N252 in charge +6, O217 in charge +6 and N252 in charge +3."], "conventions": "A shift is positive where the binding energy is higher, and counts from a layer's mean line in the clean stack: In 3d and O 1s from that of the amorphous In₂O₃. A mean line is that of the layer's regular inner atoms, with their mean initial state and the mean screening of up to three of them. A shift's initial-state part is that of the core's Kohn–Sham level in the ground state, and its final-state part is the rest, which comes from how the hole is screened. Each binding energy is calculated as a difference from the same line in a gas, and put on an absolute scale by the measured N 1s at 405.56 eV in NH₃ (as given in Huang, J. Chem. Theory Comput., 20, 7990, 2024) and O 1s at 539.9 eV in H₂O (as given in Huang, J. Chem. Theory Comput., 20, 7990, 2024). A shift uses no measured value. The valence edge of amorphous In₂O₃ is its bulk's, at the layer's middle in the clean stack, in each functional's own bands, and a crystal's includes spin–orbit coupling. Its distance from this cell's last filled level is our DFT code's, with r²SCAN's for PBEsol. A measurement from the Fermi level is higher by that level's height over the edge. An IAO charge is an atom's charge in our DFT code's intrinsic atomic orbitals, in HSE06, without the hole. Atoms keep their numbers in the clean stack. A depth counts from the plane that divides two layers, which an interface's own atoms can lie on either side of. Interface 1 is amorphous In₂O₃ under amorphous HfO₂. Interface 2 is amorphous In₂O₃ over amorphous HfO₂. Added atoms follow the last. A change is an atom's binding energy with the defect, less its own in the clean stack. Places in Å count from the defect's centre, with z across the layers. In the model of the images the defect is three Gaussian charges of either sign, at that centre and 4 Å above and below it, which add up to its own and are fitted to the far atoms' levels.", "mean_lines_of_the_clean_stack": [{"line": "In 3d", "layer": "amorphous In₂O₃", "inner_atoms": 30, "of_which_a_hole_counts_in_the_mean": 3, "shift_eV": "the zero", "In 3d binding energy from the valence edge of amorphous In₂O₃, less that of gaseous InCl₃ from the vacuum, eV": {"HSE06": -11.24, "r²SCAN": -10.57, "PBEsol": -10.33}, "standard_deviation_of_their_initial_state_shifts_in_PBEsol_eV": 0.19, "slope_of_the_layer's_initial_state_shifts_along_z_in_PBEsol_eV_per_nm": -0.18, "part of the line that is screening by the other layers, in the continuum model, eV": 0.0}, {"line": "O 1s", "layer": "amorphous In₂O₃", "inner_atoms": 43, "of_which_a_hole_counts_in_the_mean": 3, "shift_eV": "the zero", "O 1s binding energy from the valence edge of amorphous In₂O₃, eV": {"HSE06": 527.44, "r²SCAN": 528.15, "PBEsol": 528.51}, "standard_deviation_of_their_initial_state_shifts_in_PBEsol_eV": 0.33, "slope_of_the_layer's_initial_state_shifts_along_z_in_PBEsol_eV_per_nm": -0.18, "part of the line that is screening by the other layers, in the continuum model, eV": 0.0}, {"line": "O 1s", "layer": "amorphous HfO₂", "inner_atoms": 40, "of_which_a_hole_counts_in_the_mean": 3, "shift_eV": {"HSE06": 0.18, "r²SCAN": 0.19, "PBEsol": 0.23}, "O 1s binding energy from the valence edge of amorphous In₂O₃, eV": {"HSE06": 527.63, "r²SCAN": 528.35, "PBEsol": 528.74}, "standard_deviation_of_their_initial_state_shifts_in_PBEsol_eV": 0.23, "slope_of_the_layer's_initial_state_shifts_along_z_in_PBEsol_eV_per_nm": 0.0, "part of the line that is screening by the other layers, in the continuum model, eV": 0.0}], "the_same_atoms_in_the_clean_stack": [{"atom": "In3", "place": "2.3 Å into the amorphous In₂O₃ from interface 1", "bonds_angstrom": {"O220": 2.048, "O237": 2.075, "O217": 2.076, "O120": 2.145, "O185": 2.34}, "iao_charge": 1.24, "In 3d shift, eV": {"HSE06": -0.21, "r²SCAN": -0.21, "PBEsol": -0.15}, "parts_of_PBEsol's_shift_eV": {"initial_state": -0.2, "final_state": 0.05}}, {"atom": "O217", "place": "3.7 Å into the amorphous In₂O₃ from interface 1", "bonds_angstrom": {"In30": 2.059, "In3": 2.076, "In34": 2.199}, "bond_angles_degrees": [99, 121, 123], "iao_charge": -0.84, "O 1s shift, eV": {"HSE06": -0.08, "r²SCAN": -0.08, "PBEsol": -0.09}, "parts_of_PBEsol's_shift_eV": {"initial_state": -0.15, "final_state": 0.06}}], "with_the_defect": [{"charge": "+6", "net_spin_moment_mu_B": 0, "Fermi levels at which our DFT code's HSE06 has it lowest of the charges that stayed at the defect, in eV over the valence edge of amorphous In₂O₃ where that layer comes nearest, in a gap of 2.04 eV": [0.0], "place": "1.3 Å into the amorphous In₂O₃ from interface 1", "new_bonds_angstrom": {"In2–O216": 2.34, "In3–O113": 2.12, "In3–O203": 2.12, "In3–O225": 2.18, "In13–O174": 2.07, "In16–O184": 2.37, "In17–O106": 2.27, "In17–O201": 2.29, "In28–O248": 2.3, "In31–O185": 2.06, "In31–N251": 2.07, "In33–O184": 2.25, "In34–O64": 2.2, "In42–O209": 2.19, "O59–Hf141": 2.01, "O93–Hf144": 2.69, "O93–Hf147": 2.15, "O95–Hf134": 2.17, "O103–Hf161": 2.81, "O118–Hf165": 2.16, "Hf134–O172": 2.49, "Hf138–O227": 2.35, "Hf139–O250": 2.15, "Hf139–N251": 2.16, "Hf145–N251": 2.23, "Hf147–O183": 2.17, "Hf149–O219": 2.34, "Hf149–N251": 2.13, "Hf156–O190": 2.21, "Hf164–O238": 2.12, "Hf168–O244": 2.3, "Hf170–O189": 2.78, "O217–N252": 1.22, "O226–N252": 1.27}, "broken_bonds_angstrom": {"In1–O225": 3.27, "In2–O79": 2.98, "In3–O217": 3.69, "In7–O84": 2.65, "In13–O90": 3.3, "In17–O120": 4.1, "In17–O225": 3.58, "In24–O174": 3.39, "In28–O67": 3.4, "In31–O190": 3.27, "In34–O86": 3.3, "In34–O217": 2.63, "In36–O209": 2.77, "In42–O81": 3.06, "In46–O226": 3.02, "In47–O185": 3.6, "O59–Hf164": 3.61, "O93–Hf149": 3.86, "O102–Hf147": 3.66, "O113–Hf142": 3.77, "O118–Hf154": 3.24, "Hf134–O183": 3.37, "Hf135–O238": 2.96, "Hf138–O184": 2.9, "Hf141–O250": 3.23, "Hf147–O185": 3.8, "Hf168–O172": 3.35}, "atoms_with_a_hole": [{"atom": "N251", "which": "added", "place": "1.6 Å into the amorphous HfO₂ from interface 1", "bonds_angstrom": {"In31": 2.069, "Hf149": 2.125, "Hf139": 2.162, "Hf145": 2.231}, "iao_charge": -0.94, "N 1s binding energy from the valence edge of amorphous In₂O₃, eV": {"HSE06": 394.25, "r²SCAN": 394.82, "PBEsol": 395.34}}, {"atom": "N252", "which": "added", "place": "4.8 Å into the amorphous In₂O₃ from interface 1", "bonds_angstrom": {"O217": 1.22, "O226": 1.267}, "bond_angles_degrees": [112], "iao_charge": 0.37}, {"atom": "In3", "which": "2.5 Å from the defect's centre", "place": "1.3 Å into the amorphous In₂O₃ from interface 1", "bonds_angstrom": {"O185": 2.076, "O120": 2.088, "O203": 2.116, "O113": 2.124, "O225": 2.182}, "iao_charge": 1.23, "In 3d shift, eV": {"HSE06": 0.68, "r²SCAN": 0.64, "PBEsol": 0.65}, "parts_of_PBEsol's_shift_eV": {"initial_state": 0.64, "final_state": 0.01}, "change_eV": {"HSE06": 0.88, "r²SCAN": 0.86, "PBEsol": 0.81}, "parts_of_PBEsol's_change_eV": {"initial_state": 0.84, "final_state": -0.03}}, {"atom": "O217", "which": "bonded to the added N", "place": "4.2 Å into the amorphous In₂O₃ from interface 1", "bonds_angstrom": {"N252": 1.22, "In30": 2.347}, "bond_angles_degrees": [102], "iao_charge": -0.26}], "near_atoms_angstrom": {"O185": [-2.0, 0.36, 0.45], "In31": [-0.74, 1.21, 1.83], "O107": [2.4, -0.3, 0.1], "In3": [-1.83, -1.65, -0.03], "O113": [-0.03, -2.34, 0.85], "Hf139": [1.71, 1.8], "N251": [0.85, 0.34, 2.84], "O191": [0.72, 2.74, 1.55], "O217": [-1.43, 0.54, -2.98], "N252": [-0.72, -0.31, -3.5], "O120": [-3.03, -1.37, -1.72], "O243": [0.77, -2.28, 3.4], "Hf145": [1.9, 2.27, 3.24], "In30": [-0.35, 2.53, -3.58], "Hf149": [-0.08, -0.71, 4.43], "O197": [3.43, -0.98, 2.76], "O226": [-0.98, -4.38], "O218": [-1.21, 1.06, 4.93], "In34": [-3.47, -0.25, -4.44], "O204": [3.11, 1.22, 4.54], "O86": [-1.27, 2.02, -5.38]}, "PBEsol's initial-state changes of the near atoms' lines, with no hole, eV": {"O185 1s": 0.7, "In31 3d": 0.99, "O107 1s": 1.38, "In3 3d": 0.84, "O113 1s": 0.97, "Hf139 4f": 0.37, "O191 1s": 0.7, "O217 1s": 4.03, "O120 1s": 0.47, "O243 1s": 0.69, "Hf145 4f": 0.35, "In30 3d": 1.19, "Hf149 4f": 0.49, "O197 1s": 0.79, "O226 1s": 4.61, "O218 1s": 0.34, "In34 3d": 1.38, "O204 1s": 0.57, "O86 1s": 0.7}}, {"charge": "+3", "net_spin_moment_mu_B": 1, "hirshfeld_spins_in_dft's_HSE06": {"O226": 0.35, "N252": 0.49}, "place": "1.0 Å into the amorphous In₂O₃ from interface 1", "new_bonds_angstrom": {"In3–O113": 2.34, "In3–N252": 2.17, "In6–O100": 2.4, "In9–O209": 2.22, "In13–O174": 2.1, "In16–O74": 2.2, "In20–O66": 2.33, "In23–O78": 2.27, "In27–O71": 2.26, "In28–O92": 2.17, "In28–O125": 2.3, "In28–O248": 2.4, "In31–O185": 2.06, "In31–N251": 2.07, "In32–O78": 2.36, "In34–O64": 2.18, "In39–O213": 2.16, "In41–O86": 2.4, "In44–O117": 2.23, "In46–N252": 2.24, "In48–O57": 2.21, "In48–O66": 2.18, "In49–O127": 2.44, "In50–O125": 2.14, "O59–Hf141": 2.11, "O93–Hf144": 2.64, "O93–Hf147": 2.16, "O95–Hf134": 2.2, "O118–Hf165": 2.17, "Hf139–O250": 2.13, "Hf139–N251": 2.22, "Hf145–N251": 2.25, "Hf147–O183": 2.25, "Hf149–O219": 2.44, "Hf149–N251": 2.12, "Hf156–O190": 2.24, "Hf164–O238": 2.22, "O226–N252": 1.3}, "broken_bonds_angstrom": {"In2–O122": 2.63, "In7–O84": 2.56, "In9–O213": 3.73, "In13–O90": 3.07, "In20–O117": 3.14, "In23–O96": 2.71, "In24–O174": 3.42, "In26–O176": 2.59, "In27–O114": 2.6, "In28–O67": 3.39, "In28–O209": 3.15, "In31–O190": 3.33, "In32–O83": 2.59, "In34–O86": 3.25, "In34–O226": 3.56, "In36–O209": 3.26, "In37–O71": 3.51, "In39–O125": 3.57, "In42–O81": 2.79, "In43–O100": 2.78, "In46–O226": 3.15, "In47–O185": 3.55, "In48–O64": 2.51, "In48–O125": 2.83, "In50–O78": 3.74, "In52–O66": 3.11, "O59–Hf164": 3.46, "O93–Hf149": 3.93, "O102–Hf147": 3.47, "O113–Hf142": 3.92, "O118–Hf154": 3.22, "Hf134–O183": 3.22, "Hf141–O250": 3.3, "Hf147–O185": 4.01}, "atoms_with_a_hole": [{"atom": "N251", "which": "added", "place": "1.5 Å into the amorphous HfO₂ from interface 1", "bonds_angstrom": {"In31": 2.067, "Hf149": 2.123, "Hf139": 2.219, "Hf145": 2.254}, "iao_charge": -0.96, "N 1s binding energy from the valence edge of amorphous In₂O₃, eV": {"HSE06": 393.98, "r²SCAN": 394.53, "PBEsol": 395.05}}, {"atom": "N252", "which": "added", "place": "3.9 Å into the amorphous In₂O₃ from interface 1", "bonds_angstrom": {"O226": 1.3, "In3": 2.169, "In46": 2.238}, "bond_angles_degrees": [97, 123, 125], "iao_charge": -0.32}, {"atom": "In3", "which": "bonded to the added N", "place": "2.2 Å into the amorphous In₂O₃ from interface 1", "bonds_angstrom": {"O185": 2.019, "O120": 2.124, "N252": 2.169, "O217": 2.301, "O113": 2.343}, "iao_charge": 1.15, "In 3d shift, eV": {"HSE06": 0.46, "r²SCAN": 0.36, "PBEsol": 0.31}, "parts_of_PBEsol's_shift_eV": {"initial_state": 0.64, "final_state": -0.33}, "change_eV": {"HSE06": 0.67, "r²SCAN": 0.57, "PBEsol": 0.46}, "parts_of_PBEsol's_change_eV": {"initial_state": 0.84, "final_state": -0.38}}, {"atom": "O217", "which": "3.7 Å from the defect's centre", "place": "4.1 Å into the amorphous In₂O₃ from interface 1", "bonds_angstrom": {"In30": 2.043, "In3": 2.301}, "bond_angles_degrees": [115, 118, 125], "iao_charge": -0.81, "O 1s shift, eV": {"HSE06": 0.44, "r²SCAN": 0.41, "PBEsol": 0.38}, "parts_of_PBEsol's_shift_eV": {"initial_state": 0.43, "final_state": -0.05}, "change_eV": {"HSE06": 0.52, "r²SCAN": 0.5, "PBEsol": 0.47}, "parts_of_PBEsol's_change_eV": {"initial_state": 0.58, "final_state": -0.11}}], "near_atoms_angstrom": {"O113": [-0.17, -1.65, 0.26], "In3": [-1.3, -0.23, -1.22], "Hf139": [1.58, -0.79, 1.39], "O185": [1.13, 0.08], "O107": [2.3, 0.28, -0.27], "In31": [-0.84, 1.89], "N251": [0.74, 0.94, 2.5], "N252": [-0.58, -1.4, -2.9], "O243": [0.59, -1.69, 2.98], "In21": [0.25, -3.26, -1.24], "O120": [-3.05, -1.41, -1.47], "O191": [0.64, 3.39, 1.25], "O217": [-1.76, 1.06, -3.07], "O130": [2.06, -2.43, -1.92], "O226": [0.11, -0.94, -3.9], "O197": [3.25, -0.44, 2.43], "Hf149": [-0.19, -0.11, 4.11], "Hf145": [1.8, 2.88, 2.9], "In46": [-2.44, -2.63, -3.16], "O204": [3.06, 1.84, 4.2], "O97": [-1.46, -3.21, -5.01]}, "PBEsol's initial-state changes of the near atoms' lines, with no hole, eV": {"O113 1s": 0.5, "In3 3d": 0.84, "Hf139 4f": 0.18, "O185 1s": 0.56, "O107 1s": 1.08, "In31 3d": 0.73, "O243 1s": 0.54, "In21 3d": 0.72, "O120 1s": 0.44, "O191 1s": 0.39, "O217 1s": 0.58, "O130 1s": 0.9, "O226 1s": 2.64, "O197 1s": 0.43, "Hf149 4f": 0.34, "Hf145 4f": 0.08, "In46 3d": 0.59, "O204 1s": 0.5, "O97 1s": 0.61}}], "agreement_of_the_functionals_on_the_changes": {"margin": 0.1, "all methods": {"on_each_atom's_sign": {"agree": 3, "disagree": 0}, "on_each_pair's_order": {"agree": 2, "disagree": 0, "too_close_to_tell": 1}}, "r²SCAN against HSE06": {"on_each_atom's_sign": {"agree": 3, "disagree": 0}, "on_each_pair's_order": {"agree": 2, "disagree": 0, "too_close_to_tell": 1}, "mean_difference": -0.0467, "mean_absolute_difference_as_percent_of_the_mean_size": 6.8, "mean_absolute_difference_in_changes_between_atoms_as_percent_of_their_mean_size": 22.2}, "PBEsol against HSE06": {"on_each_atom's_sign": {"agree": 3, "disagree": 0}, "on_each_pair's_order": {"agree": 2, "disagree": 0, "too_close_to_tell": 1}, "mean_difference": -0.11, "mean_absolute_difference_as_percent_of_the_mean_size": 15.9, "mean_absolute_difference_in_changes_between_atoms_as_percent_of_their_mean_size": 44.4}}, "median minutes for one hole on 32 CPUs, with each functional starting from the last one's orbitals": {"PBEsol": 8.2, "r²SCAN": 7.9, "HSE06": 55.3}, "run_times": ["single points of the ground state in VASP, in PBEsol, then r²SCAN, then HSE06, 3 runs (249 to 250 atoms): 4,957 to 10,098 s each on 32 vCPUs (AMD EPYC, Intel Xeon).", "single points with a core hole in VASP, in PBEsol, then r²SCAN, then HSE06, 16 runs (249 to 250 atoms): 2,913 to 10,337 s each on 32 vCPUs (AMD EPYC, Intel Xeon).", "single points with a core hole in VASP, in PBEsol, then r²SCAN, 3 runs (249 atoms): 2,684 to 7,385 s each on 32 vCPUs (AMD EPYC, Intel Xeon)."]}